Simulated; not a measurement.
{"formula": "Sr2PdInO6", "space_group": "P2_1/c", "property": "plasma frequency and Fermi velocity", "method": {"name": "r²SCAN", "program": "The DFT code and BoltzTraP2 26.3.1", "known_error": "In our tests on 28 metals, its plasma frequencies missed the measured ones by 13% in the median and were mostly too high, most of all in the magnets Fe and FeSn, at 1.7 and 2.6 times the measured."}, "notes": ["BoltzTraP2 interpolated the bands from 1612 irreducible k-points. The sums over the Fermi surface are at 300 K, without spin–orbit coupling. The plasma frequency is Drude's, unscreened. All electrons are taken to have one mean free path λ, which isn't calculated. Correlations that make electrons heavier are left out.", "These are the figures of the magnetic order that is given, and can change much with that order.", "The remaining notes are on the crystal's structure and ground state.", "Without a U, r²SCAN can turn an insulating oxide or halide with moments into a metal.", "r²SCAN can give a metal moments that are too large, or that the real one lacks, and can choose the wrong order."], "values": {"plasma_frequency_eV": 1.01, "rms_fermi_velocity_1e5_m_per_s": 0.92, "resistivity_times_mean_free_path_1e-16_ohm_m2": 50.5, "lowest_plasma_frequency_eV": 0.89, "highest_plasma_frequency_eV": 1.11, "resistivity_times_mean_free_path_along_best_axis_1e-16_ohm_m2": 43.9, "resistivity_times_mean_free_path_along_worst_axis_1e-16_ohm_m2": 65.4, "spin_polarisation_of_current_percent": -98}, "structure": {"cell": {"a": 5.701, "b": 5.711, "c": 9.833, "beta": 125.1}, "sites": [["Sr", "4e", 0.2418, 0.0368, 0.7494], ["Pd", "2a", 0, 0, 0], ["In", "2d", 0.5, 0, 0.5], ["O", "4e", 0.1621, 0.2216, 0.4608], ["O", "4e", 0.2383, 0.7046, 0.461], ["O", "4e", 0.3146, 0.0142, 0.2405]], "relaxed_in": "r²SCAN", "starting_structure": "a calculated one from the Alexandria database"}, "ground_state": {"method": "r²SCAN", "program": "dft", "energy_above_hull_meV_per_atom": 64, "magnetic_order": "ferromagnetic"}, "notes_on_the_results": {"notes": ["The plasma frequency is 1.11 eV along b, 1.01 at 14° from the normal to the bc plane and 0.89 at 14° from c, with a root mean square of 1.01.", "The resistivity times λ is 43.9 × 10⁻¹⁶ Ω m² along b, 46.9 at 16° from a and 65.4 at 16° from the normal to the ab plane, with a harmonic mean of 50.5.", "The mean plasma frequency is 0.09 eV for the majority spin and 1.00 eV for the minority spin, which add in squares. In these sums the two spins have 0.01 and 0.59 states per eV and atom, with root-mean-square velocities of 0.68 and 0.93 × 10⁵ m/s. With one relaxation time, the current's spin polarisation is 98%, in favour of the minority spin."]}, "run_times": {"this_property": ["r²SCAN single point with band energies, 10 runs (20 atoms, 336 k-points, spin-polarised): from 43 s (bands at 84 k-points) to 85 s (bands at 320 k-points) on 16 vCPUs (AMD EPYC), summing to 11 min.", "BoltzTraP2, band interpolation and Boltzmann transport, 4 runs (20 atoms): from 6 s (14 bands, 84 irreducible k-points) to 17 s (15 bands, 1,612 irreducible k-points) on 4 vCPUs (AMD EPYC), summing to 37 s.", "Together these used 3.1 vCPU-hours."]}}